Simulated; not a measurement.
{"property": "adsorption energy", "adsorbate": "Ru(dmbd)(CO)3", "adsorbate_name": "tricarbonyl(2,3-dimethylbutadiene)ruthenium", "adsorbate_formula": "C9H10O3Ru", "surface": "bare Mo(110)", "series": ["Adsorption of compounds of Ru on bare Mo(110), changing the ligands", "Adsorption of Ru(dmbd)(CO)3 on the close-packed faces of bare metals, changing the metal", "Adsorption of Ru(dmbd)(CO)3 on the metals, nitrides and oxides that meet in selective deposition, changing the surface"], "definition": "The energy of the slab with one adsorbate, less those of the relaxed clean slab and the free adsorbate, so that a negative one means binding. It has no zero-point, thermal or spin–orbit term.", "method": "Plane-wave PAW DFT in our DFT code, with a dipole correction and Gaussian smearing of 0.2 eV, extrapolated to none. r²SCAN+rVV10 relaxed the slabs at a cutoff of 570 eV with a Γ-centred 3×3 mesh. rev-vdW-DF2 and vdW-DF2 each relaxed the lowest structure and its references again, with no search of its own (so a looser form may be lower in it) and with the slab scaled to its own lattice, at 510 eV (570 for vdW-DF2). VASP 6.6.1 repeated the main single points at 600 eV, from two starts of the spins and with a free moment. In at least one of VASP's single points the second start didn't finish, so the first was taken. The free adsorbate is in a box, at Γ with 0.01 eV of smearing, relaxed from a conformer that the learned potential OrbMol chose. Our DFT code's cutoffs are the middle of a smooth edge, and its single points have its search for lower electronic states. The slab's runs have no spin, and that with the adsorbate was tested for a magnetic state.", "slab": "The slab was cut from the bulk crystal, with 4 atomic layers. The lowest 2 are held at the bulk's places. Its cell has 64 Mo, and one adsorbate on one side, which is 0.89 per nm².", "search": "The learned potential PET-MAD with D3 and another learned potential proposed poses from 240 starts and 48 further moves. DFT took a few steps in 17 trials, and went on to relax 4. The search was for the whole molecule, and didn't look for its reactions, whose products may lie much lower. A further search with PET-MAD, from 80 more starts, let the molecule's ligands slip on its metal, and DFT's trials include its best whole poses. Starts were put in contact, so a barrier may lie between the gas and a structure here.", "known_errors": "Against 16 measured energies of NH₃ and small organic molecules on Cu, Ag, Au and Pt, r²SCAN+rVV10 failed our check. It missed them by 0.22 eV on average (31% of their mean), always binding too strongly, and changes between like cases by 0.22 eV (42%). The other methods' errors in the energies were 11% in rev-vdW-DF2, 34% in vdW-DF2 and 55% in RPBE (4 cases). None of those adsorbates had Ru. Against the RPA on its own structures, on Cu, Ru, Mo and TiN, r²SCAN+rVV10 bound molecules more strongly by 0.42 eV on average (44%, in 38 cases), and atoms and radicals by 0.45 eV (12%, in 17). rev-vdW-DF2 did so by 21% and 13%. In 70 random cases, two searches that were at least as thorough as this one differed by over 0.05 eV in five (by up to 1.2 eV, or about 50%), and in a sixth only one of them found a minimum with the molecule whole. So a lower structure is missed in a few per cent or more. In 25 cases, 1.3 to 2 times the area moved the energy by 0.02 eV on average (1%), and 0.19 at most. On ten metallic faces two more held layers moved CO's and O's energies by 0.06 eV on average (2%), and by 0.13 at most.", "adsorption_energy_eV": {"r²SCAN+rVV10": -5.6, "rev-vdW-DF2": -5.08, "vdW-DF2": -2.61, "r²SCAN+rVV10 in VASP": -5.62}, "agreement": "The 3 functionals agree on the sign. They span 2.99 eV, or 53% of r²SCAN+rVV10's value.", "lower_product_from_another_start": {"about": "So in r²SCAN+rVV10 the whole adsorbate is at best metastable. The barrier to this wasn't calculated and may be high, and other products may lie lower.", "binding": "It is split into C8H10O2Ru (bonded to the surface's Mo) and CO (bonded to the surface's Mo). Within the adsorbate 1 Ru–C bond opened.", "energy_from_the_same_zero_eV": {"r²SCAN+rVV10": -5.62, "rev-vdW-DF2": -5.06, "vdW-DF2": -3.01}}, "log10_of_the_desorption_rate_per_s": {"about": "Only an estimate, which takes the binding energy for the barrier. Its prefactor of 1e16 per second is assumed, and could be off by two or three powers of ten. Each 0.1 eV of error in the energy is about another, and r²SCAN+rVV10 mostly binds too strongly, so the true rate is probably higher, and may lie outside the range. A reaction may come first.", "150 °C": {"r²SCAN+rVV10": -51, "range_over_the_functionals": [-51, -15]}, "300 °C": {"r²SCAN+rVV10": -33, "range_over_the_functionals": [-33, -7]}}, "in_r²SCAN+rVV10": {"geometry": {"about": "A bond here is a distance within 0.4 Å of the sum of two covalent radii, or 0.3 Å with H.", "binding": "Its Ru is bonded to 1 Mo of the surface; 3 of its C are each bonded to 3 Mo of the surface; 2 of its O are each bonded to 2 Mo of the surface; 1 of its O is bonded to 1 Mo of the surface.", "bonds_to_the_surface": {"adsorbate Ru (which had bonds to 7 C) to surface Mo": {"ang": [2.74], "bond_index_ICOBI": [0.2]}, "adsorbate C (which had bonds to 1 O and 1 Ru) to surface Mo": {"ang": [2.17, 2.17, 2.19, 2.2, 2.21, 2.22, 2.3, 2.31, 2.52], "bond_index_ICOBI": [0.52, 0.58, 0.38, 0.49, 0.36, 0.36, 0.42, 0.4, 0.25]}, "adsorbate O (which had bonds to 1 C) to surface Mo": {"ang": [2.15, 2.15, 2.16, 2.26, 2.29], "bond_index_ICOBI": [0.33, 0.36, 0.32, 0.3, 0.28]}}, "height_of_its_lowest_C_over_the_outermost_Mo_ang": 1.38, "its_most_changed_bonds_free_and_adsorbed_ang": {"C–O": [[1.146, 1.343], [1.144, 1.336], [1.147, 1.268]], "Ru–C": [[1.91, 2.036], [1.911, 2.008], [1.914, 1.987], [2.202, 2.229]], "C–C": [[1.438, 1.423], [1.438, 1.424], [1.425, 1.435], [1.499, 1.498]]}, "largest_move_in_the_slab_but_for_H_ang": {"Mo": 0.24}, "shortest_distance_to_its_periodic_images_ang": 5.57}, "parts_of_the_energy_eV": {"straining_the_slab": 0.81, "straining_the_adsorbate": 4.88, "between_its_periodic_images_without_the_slab": 0.01, "joining_the_two_in_those_shapes": -11.3}, "rVV10's_term_within_the_whole_eV": -1.09, "bader_charges_e": {"net_on_the_adsorbate's_atoms": -3.0, "at_its_closest_bonds_before_and_after": {"adsorbate Ru (which had bonds to 7 C)": [0.87, 0.7], "adsorbate O (which had bonds to 1 C)": [-1.19, -1.16], "adsorbate C (which had bonds to 1 O and 1 Ru)": [0.99, -0.14], "surface Mo": [-0.07, 0.34]}}, "dipole_of_the_free_adsorbate_debye": 3.46, "work_function_clean_and_covered_eV": [4.74, 3.98], "d_band_centre_of_the_clean_site_from_the_fermi_level_eV": {"Mo": -0.22}, "other_relaxed_structures": [{"binding": "3 of its C are each bonded to 3 Mo of the surface; 2 of its O are each bonded to 1 Mo of the surface; 1 of its O is bonded to 2 Mo of the surface.", "closest_bonds": ["adsorbate C (which had bonds to 1 O and 1 Ru) to surface Mo, 2.12 Å", "adsorbate C (which had bonds to 1 O and 1 Ru) to surface Mo, 2.13 Å"], "energy_from_the_same_zero_eV": -5.52}], "structure": {"about": "In Å, from the slab's nearest atom, with z along the outward normal.", "cell_ang": [[10.891, 0.0, 0.0], [-3.63, 10.268, 0.0], [0.0, 0.0, 28.0]], "adsorbate": ["Ru -2.77 -1.95 2.33", "C -2.74 -0.51 4.03", "C -3.46 -1.67 4.43", "C -4.89 -1.59 4.88", "C -2.77 -2.92 4.32", "C -3.44 -4.22 4.64", "C -1.43 -2.86 3.83", "H -3.31 0.41 3.91", "H -1.69 -0.38 4.27", "H -5.32 -0.64 4.60", "H -5.50 -2.39 4.46", "H -4.92 -1.69 5.97", "H -4.48 -4.26 4.30", "H -3.44 -4.37 5.73", "H -2.90 -5.05 4.19", "H -0.97 -3.80 3.56", "H -0.75 -2.09 4.14", "C -4.47 -1.03 1.68", "O -5.26 -0.18 2.19", "C -2.89 -3.73 1.41", "O -2.45 -4.96 1.74", "C -1.15 -1.23 1.44", "O 0.15 -1.21 1.77"], "nearest_atoms_of_the_slab": ["Mo 0.00 0.00 0.00", "Mo -5.52 0.01 0.06", "Mo -3.69 -5.23 -0.01", "Mo -4.54 -2.64 0.23", "Mo -1.74 -2.68 -0.10", "Mo -0.91 -5.24 0.12", "Mo 0.95 -2.60 0.13", "Mo -2.68 -0.05 0.18", "Mo -2.73 -7.76 -0.03", "Mo 2.74 -0.04 -0.03", "Mo -2.76 -3.93 -2.17", "Mo -7.26 -2.61 -0.01", "Mo -0.89 -1.30 -2.18", "Mo -3.63 2.50 -0.02", "Mo -3.63 -1.34 -2.08"]}}, "as_the_other_functionals_relaxed_it": {"rev-vdW-DF2": {"lattice_longer_by_percent": 0.1, "bond_from_its_Ru_to_Mo_ang": 2.75}, "vdW-DF2": {"lattice_longer_by_percent": 2.7, "binding": "1 of its C is bonded to 2 Mo of the surface; 2 of its C are each bonded to 3 Mo of the surface; 2 of its O are each bonded to 2 Mo of the surface; 1 of its O is bonded to 1 Mo of the surface.", "bond_from_its_C_to_Mo_ang": 2.17}}, "orbital_levels_from_the_vacuum_eV": {"about": "An empty level within 1.2 eV of the vacuum is left out.", "r²SCAN+rVV10": {"free_adsorbate": {"highest_filled": -5.77, "lowest_empty": -1.55}}}, "runs_below": "They are those on the slab with its adsorbate, and any that ran out of memory. The references' had like inputs, and are left out with their warnings. The first steps were stopped after six on purpose, which our DFT code can call a failure.", "run_times": ["relaxations with a learned potential, and not DFT (87 atoms): 46 s on one shared H100.", "search for poses with the learned potential PET-MAD-S 1.6.0 and D3, 2 runs (87 atoms): 1,073 to 1,442 s each on 16 vCPUs (AMD EPYC).", "r²SCAN+rVV10 first steps from several poses in our DFT code, 5 runs (87 atoms): 1,018 to 4,967 s each on 8 vCPUs (AMD EPYC, Intel Xeon).", "r²SCAN+rVV10 relaxation in our DFT code, 4 runs (87 atoms): 1,213 to 1,595 s each on 8 vCPUs (AMD EPYC, Intel Xeon).", "r²SCAN+rVV10 single point in our DFT code (87 atoms): 1,496 s on 16 vCPUs (AMD EPYC).", "r²SCAN+rVV10 single point in our DFT code, 2 runs (87 atoms): 498 to 534 s each on 8 vCPUs (AMD EPYC).", "run in our DFT code that needed more memory, 3 runs: 186 to 310 s each on 8 vCPUs (AMD EPYC).", "rev-vdW-DF2 relaxation in our DFT code, 2 runs (87 atoms): 662 to 1,409 s each on 8 vCPUs (AMD EPYC).", "rev-vdW-DF2 single point in our DFT code, 2 runs (87 atoms): 146 to 173 s each on 8 vCPUs (AMD EPYC).", "vdW-DF2 relaxation in our DFT code, 2 runs (87 atoms): 718 to 781 s each on 16 vCPUs (AMD EPYC).", "vdW-DF2 single point in our DFT code, 2 runs (87 atoms): 97 to 99 s each on 16 vCPUs (AMD EPYC)."]}